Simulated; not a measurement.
{"step": "Zn(C2H5)(hfac)* → Zn(C2H5)* + hfac*", "abbreviations": {"hfac": "hexafluoroacetylacetonate, C5HO2F6"}, "face": "Ir(111)", "about": "Part of a network of reactions for the thermal atomic layer deposition of Ir on itself. The slab was cut from the crystal at rev-vdW-DF2's lattice (a = 3.859 Å), and is 11.1 Å thick, with its lowest 67% of atoms held. In rev-vdW-DF2's tests of this slab with Cl, CO and an adatom, a finer k-mesh than the energies' moved an energy of adsorption by up to 0.02 eV (1.0%), a wider cell (where the site was the same) by 0.05 eV (2.3%), and more held layers by 0.06 eV (2.9%), where the percentages are of those energies' mean size.", "method": "Plane-wave PAW DFT in our DFT code. rev-vdW-DF2 made the structures and vibrations, from starts that learned potentials proposed, and r²SCAN+rVV10, optB88-vdW and RPBE are single points on those structures. optB88-vdW is close kin to rev-vdW-DF2, so their agreement shows little, and RPBE has no dispersion, so it binds large fragments too weakly. A star marks what is adsorbed. Each fragment is alone in its cell on a clean face, where a film that grows is crowded and rough. Energies are electronic, with no zero-point energy unless they say so. The slab is Ir150, with its lowest 100 atoms held, in a cell of 1.61 nm² by 30 Å, with a dipole correction. Its k-mesh is 2×2 shifted for structures and 3×3 shifted for energies, which are extrapolated from a Gaussian smearing of 0.2 eV. Each energy had a search for lower electronic states. rev-vdW-DF2's also tested for a magnet, and the other methods have spin only where it found one. Wavenumbers are with the slab held still, so by the reduced mass the stretch of a bond to one of its atoms is too low, by up to about half where that atom is much the lighter. Reactants and products are each at their lowest found, and apart, from runs that aren't among those timed here. Free molecules and solids were relaxed in rev-vdW-DF2 too, in cells and meshes of their own, and each method has one cutoff for them and the slab. Atoms count as bonded within 1.22 times the sum of their covalent radii plus 0.1 Å, and hollows of different stacking aren't told apart.", "search": "The learned potential PET-MAD began 32 scans, and refined the lowest, which it also tried at 24 other places. Another learned potential climbed from 32 copies of the lowest tops. DFT tried 4 of the lowest paths, and a lower one may exist. Moves between sites and conformers are taken to be faster than the step. One calculator jumped between all these structures, which is the likely cause of any warning on its trajectory's energy.", "known_errors": ["Against 15 barriers of small molecules on Ru, Rh, Ir and NiAl, derived from measurements (three are those of functionals that match molecular beams, one of them RPBE), the mean absolute error was 0.41 eV (46% of the mean size) in rev-vdW-DF2, 0.50 (55%) in r²SCAN+rVV10, 0.35 (39%) in optB88-vdW and 0.16 (18%) in RPBE. On average rev-vdW-DF2 put the 7 from the gas 0.56 eV (77%) too low, the 5 splittings on the surface 0.29 eV (31%) too low and the 3 recombinations 0.28 eV (22%) too high. In rev-vdW-DF2, 29 differences between them of over 0.2 eV (0.87 on average) were 58% off, and 86% had the right sign. So rev-vdW-DF2 missed our pass mark (0.2 eV and 25%, with differences under 50% off and 85% right in sign). RPBE met it. Trends between faces are barely tested. No measured case had a halogen, a precursor or a large ligand, or was on Mo or a silicide.", "In all 26 whole reactions that were checked against tabulated enthalpies (of metal halides, carbonyls and RuO₄), all four methods put the way from the gaseous precursor to the film too far uphill, by a mean 1.6 to 1.9 eV a molecule (47% to 57% of the mean size). Their spread doesn't show this error, and how it's shared among the steps is unknown.", "A random 162 steps were searched again on PET-MAD alone, about three times as hard and from another seed. In rev-vdW-DF2 its top was over 0.1 eV lower (about 14% of a typical barrier) in 24, and that much higher in 11. Only 10 of the lower ones were converged saddles that lead to the products, and those were at most 0.5 eV lower.", "As a test of the program alone, VASP made r²SCAN+rVV10 single points on the same structures for 1099 steps of smaller fragments without spin. Its barriers differed from our DFT code's by a mean 0.004 eV (0.6% of their mean size), and by at most 0.03."], "outcome": "The top is a saddle that was converged on DFT's forces, with a negative curvature along its mode. DFT relaxations from its two sides gave the structures before and after it. Those could stop at 0.05 eV/Å, so either may be a shelf and no true minimum.", "top_above_the_reactants_eV": {"rev-vdW-DF2": 0.37, "r²SCAN+rVV10": 0.55, "optB88-vdW": 0.36, "RPBE": 0.24, "range": "0.31 eV, 82% of their mean size (0.19 eV without RPBE)"}, "top_above_the_free_molecule_eV": {"rev-vdW-DF2": -2.21, "r²SCAN+rVV10": -2.92, "optB88-vdW": -2.24, "RPBE": 0.34, "range": "3.26 eV, 169% of their mean size (0.71 eV without RPBE)", "signs": "differ, but only by RPBE's"}, "reaction_energy_eV": {"rev-vdW-DF2": 0.24, "r²SCAN+rVV10": 0.42, "optB88-vdW": 0.28, "RPBE": 0.02, "range": "0.40 eV, 167% of their mean size (0.18 eV without RPBE)", "signs": "too near zero to tell"}, "rates": {"about": "By transition-state theory, at kT/h over the highest in free energy of the top and the two sides, with no tunnelling, diffusion or count of equivalent paths. Where two fragments meet, a constant is per site, and is to be multiplied by both coverages. The adsorbate's atoms vibrate harmonically on a rigid slab, with imaginary modes and those under 50 cm⁻¹ raised to that, which understates the entropy of what is loosely bound.", "°C": [200, 300, 400], "forward": {"rev-vdW-DF2_zero_point_change_to_the_top_eV": -0.02, "rev-vdW-DF2_prefactor_over_the_top_at_300_°C_per_s": "1.9e+13", "log10_rate_constant_per_s": {"rev-vdW-DF2": [9.5, 10.2, 10.7], "r²SCAN+rVV10": [7.6, 8.6, 9.3], "optB88-vdW": [9.6, 10.3, 10.8], "RPBE": [10.9, 11.3, 11.7], "range": [3.3, 2.7, 2.4], "range_without_RPBE": [2.0, 1.7, 1.5]}}, "backward": {"rev-vdW-DF2_zero_point_change_to_the_top_eV": 0.0, "rev-vdW-DF2_prefactor_over_the_top_at_300_°C_per_s": "1.4e+12", "log10_rate_constant_per_s": {"rev-vdW-DF2": [10.8, 11.1, 11.2], "r²SCAN+rVV10": [10.8, 11.1, 11.2], "optB88-vdW": [11.4, 11.5, 11.6], "RPBE": [9.9, 10.3, 10.6], "range": [1.5, 1.2, 1.0], "range_without_RPBE": [0.6, 0.4, 0.4]}}, "from_the_gas": {"about": "Of an ideal gas that is trapped at every collision, and then either leaves or takes this step, on 15 sites a nm².", "collisions_per_site_and_s_at_10_Pa": [4700.0, 4200.0, 3900.0], "log10_chance_per_collision": {"rev-vdW-DF2": [0.0, 0.0, 0.0], "r²SCAN+rVV10": [0.0, 0.0, 0.0], "optB88-vdW": [0.0, 0.0, 0.0], "RPBE": [-10.9, -10.2, -9.7], "range": [10.9, 10.2, 9.7], "range_without_RPBE": [0.0, 0.0, 0.0]}}}, "in_rev-vdW-DF2": {"apart": {"Zn(C2H5)(hfac)*": "Zn to 3 Ir; C to 1 Ir (×3); O to 1 Ir", "Zn(C2H5)*": "Zn to 3 Ir", "hfac*": "O to 1 Ir; C to 1 Ir (×3); O to 2 Ir"}, "along_the_path": {"before": {"eV_against_the_top_on_the_structures_mesh": -0.18, "parting_Zn1–O9_Å": 2.16, "bonded": "Zn to 2 Ir; O to 1 Ir (×2); C to 1 Ir (×3)"}, "top": {"eV_against_the_top_on_the_structures_mesh": 0.0, "parting_Zn1–O9_Å": 2.31, "bonded": "Zn to 3 Ir; O to 1 Ir (×2); C to 1 Ir (×3)"}, "after": {"eV_against_the_top_on_the_structures_mesh": -0.09, "parting_Zn1–O9_Å": 3.43, "bonded": "Zn to 3 Ir; O to 1 Ir (×2); C to 1 Ir (×3)"}}, "at_the_top": {"bonds_to_the_slab_Å": {"Zn1–Ir(s)": [2.55, 2.89, 2.96], "O9–Ir(s)": [2.06], "C10–Ir(s)": [2.16], "C11–Ir(s)": [2.16], "C13–Ir(s)": [2.21], "O14–Ir(s)": [2.1]}, "own_bonds_Å": {"Zn1–C2": 1.97, "C2–C5": 1.52, "O9–C10": 1.39, "C10–C11": 1.49, "C11–C13": 1.46, "C13–O14": 1.35, "C13–C15": 1.54, "C15–F16": 1.35, "C15–F17": 1.35, "C15–F18": 1.36, "C10–C19": 1.54, "C19–F20": 1.35, "C19–F21": 1.36, "C19–F22": 1.35}, "bader_charge_e": -0.62, "bader_charges_e": {"Zn1": 0.73, "C2": -0.24, "C5": 0.04, "O9": -0.98, "C10": 0.49, "C11": -0.08, "C13": 0.59, "O14": -0.99, "C15": 1.75, "F16": -0.61, "F17": -0.64, "F18": -0.63, "C19": 1.75, "F20": -0.64, "F21": -0.61, "F22": -0.64}, "work_function_eV": {"clean": 5.75, "with_it": 5.69}, "d_band_centre_of_the_bonded_atoms_when_clean_eV": -2.13, "largest_move_of_a_slab_atom_Å": 0.19, "wavenumbers_cm-1": "39i 26 40 51 59 61 64 65 67 73 83 114 128 175 188 211 219 225 237 242 300 305 376 396 442 470 479 491 496 513 546 567 609 628 651 690 733 783 797 890 919 919 965 985 986 1056 1071 1090 1099 1107 1144 1176 1201 1202 1241 1360 1369 1403 1436 1442 2915 2957 2976 3000 3023 3054", "structure_Å": "Zn1 0.00 0.00 2.27; C2 0.38 0.41 4.16; H3 -0.12 -0.39 4.73; H4 -0.11 1.37 4.39; C5 1.88 0.46 4.41; H6 2.09 0.64 5.48; H7 2.37 1.26 3.84; H8 2.38 -0.49 4.14; O9 1.03 -2.04 1.95; C10 1.11 -3.42 2.06; C11 -0.21 -4.09 2.16; H12 -0.17 -5.08 2.63; C13 -1.53 -3.47 2.20; O14 -1.83 -2.16 2.09; C15 -2.53 -4.19 3.12; F16 -2.34 -3.76 4.38; F17 -2.39 -5.54 3.12; F18 -3.82 -3.92 2.80; C19 2.05 -3.78 3.22; F20 3.27 -3.21 3.10; F21 1.52 -3.33 4.40; F22 2.21 -5.11 3.35; Ir(s) 0.46 -1.71 0.00; Ir(s) -1.00 0.65 0.02; Ir(s) 1.78 0.65 0.00; Ir(s) 1.76 -4.11 0.11; Ir(s) -1.03 -4.20 0.17; Ir(s) -2.33 -1.76 0.09"}}, "notes": ["Whatever has over nine atoms other than H is in a wider cell than the rest. Each energy is taken against its own cell's clean slab.", "In RPBE the reactant lies above the free molecule at this structure, so that method's rates here mean little.", "No barrier was sought between the gas and its adsorbed state."], "run_times": ["a search for a fragment's poses with the learned potential PET-MAD (172 atoms): 1,521 s on 16 vCPUs (AMD EPYC).", "a search for a step's saddles with the learned potential PET-MAD (172 atoms): 3,838 s on 16 vCPUs (AMD EPYC).", "rev-vdW-DF2 search for a saddle and its ends in our DFT code, with the learned potential PET-MAD choosing the steps, 2 runs (172 atoms): 3,023 to 3,118 s each on 16 vCPUs (AMD EPYC, Intel Xeon).", "rev-vdW-DF2 relaxation of a slab in our DFT code (150 atoms): 177 s on 16 vCPUs (AMD EPYC).", "a run of our DFT code that needed more memory, 2 runs (150 to 172 atoms): 257 to 260 s each on 16 vCPUs (AMD EPYC).", "rev-vdW-DF2 single point on a slab in our DFT code, with a search for lower electronic states, 2 runs (150 to 172 atoms): 934 to 962 s each on 32 vCPUs (AMD EPYC).", "r²SCAN+rVV10 single point on a slab in our DFT code, with a search for lower electronic states, 2 runs (150 to 172 atoms): 475 to 845 s each on 16 vCPUs (AMD EPYC).", "optB88-vdW single point on a slab in our DFT code, with a search for lower electronic states, 2 runs (150 to 172 atoms): 189 to 420 s each on 16 vCPUs (AMD EPYC, Intel Xeon).", "RPBE single point on a slab in our DFT code, with a search for lower electronic states, 2 runs (150 to 172 atoms): 123 to 205 s each on 16 vCPUs (AMD EPYC).", "rev-vdW-DF2 single point on a slab in our DFT code, with a search for lower electronic states (150 atoms): 111 s on 16 vCPUs (AMD EPYC).", "searches for saddles and their ends with a learned potential, and not DFT (172 atoms): 43 s on one shared H100.", "rev-vdW-DF2 force constants of an adsorbate by finite differences in our DFT code, 4 runs (172 atoms): 1,960 to 7,229 s each on 16 vCPUs (AMD EPYC, Intel Xeon)."]}